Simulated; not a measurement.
{"formula": "PmOI", "space_group": "P4/nmm", "property": "Bader charges", "method": {"name": "r²SCAN+rVV10, with Bader's analysis of the density", "program": "our DFT code", "known_error": "In our tests on ten compounds of lanthanides with 4f in the core, our DFT code's charge on the lanthanide was 0.03 to 0.08 e higher than VASP's, and no other element's differed by more."}, "notes": ["A Bader charge is not an oxidation state: in a salt it's usually smaller, and in an alloy it also counts how the atoms share the space.", "Our own script averages the atoms' charges, and gives any maximum of the density on a bond between two like atoms of a non-metal or metalloid to those atoms.", "The values leave out spin–orbit coupling.", "The remaining notes are on the crystal's structure and ground state.", "Pm is calculated as trivalent, with its 4f electrons held in the core, so their moment and levels are left out. Its PAW file is pslibrary's, regenerated with an added f projector that was set by agreement with VASP.", "The gap in r²SCAN+rVV10 is usually too narrow, but the 4f levels that are left out, above all Pr's and Tb's, can really lie inside a wide gap, and make the real one narrower still.", "With spin–orbit coupling a gap in r²SCAN+rVV10 is usually too narrow, so it needn't be nearer the real one than the gap without.", "The ground state's values with spin–orbit coupling are our DFT code's without it, plus the changes that VASP finds in r²SCAN, since our DFT code can't add it with our PAW files that hold 4f electrons in the core."], "caution": "The crystal's structure or ground state is in some doubt; see the notes after the results.", "values": {"mean_charges_e": {"Pm": 2.11, "O": -1.39, "I": -0.72}, "mean_basin_volumes_Å3": {"Pm": 17.4, "O": 13.0, "I": 44.5}}, "structure": {"origin_choice": 2, "cell": {"a": 4.034, "c": 9.208}, "sites": [["Pm", "2c", 0.25, 0.25, 0.1249], ["O", "2a", 0.75, 0.25, 0], ["I", "2c", 0.25, 0.25, 0.6712]], "relaxed_in": "r²SCAN+rVV10", "starting_structure": "a calculated one from the Alexandria database"}, "ground_state": {"method": "r²SCAN+rVV10", "program": "our DFT code", "energy_above_hull_meV_per_atom": 0, "magnetic_order_without_4f_moments": "none"}, "notes_on_the_results": {"notes": ["The remaining notes are on the crystal's structure and ground state.", "The ground state's band edges weren't searched for again with spin–orbit coupling, so its gap with that may be too wide."]}, "run_times": {"this_property": ["Our DFT code, r²SCAN+rVV10 single point with Bader charges (6 atoms, 256 k-points): 8 s on 4 vCPUs (AMD EPYC)."]}}